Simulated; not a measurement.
{"fragment": "CH3C(CH2)NC", "formula": "C4H5N", "covered_by": "Si*, 15 in the cell, or 13.0 a nm²", "face": "NiSi(111)", "about": "Part of a network of reactions for the thermal atomic layer deposition of NiSi on itself. The slab was cut from the crystal at rev-vdW-DF2's lattice (a = 5.156, b = 3.364, c = 5.600 Å), and is 8.2 Å thick, with its lowest 57% of atoms held and Ni and Si outermost. In rev-vdW-DF2 it had the lowest surface energy, by only 1 to 3%, of 39 endings of 9 low-index faces that aren't polar, each in its smallest cell, at chemical potentials midway between those of the film's equilibria with its two neighbouring solids. In rev-vdW-DF2's tests of this slab with Cl, CO and an adatom, a finer k-mesh than the energies' moved an energy of adsorption by up to 0.01 eV (0.8%), a wider cell (where the site was the same) by 0.009 eV (0.7%), and more held layers by 0.03 eV (2.3%), where the percentages are of those energies' mean size.", "method": "Plane-wave PAW DFT in our DFT code. rev-vdW-DF2 made the structures and vibrations, from starts that learned potentials proposed, and r²SCAN+rVV10, optB88-vdW and RPBE are single points on those structures. optB88-vdW is close kin to rev-vdW-DF2, so their agreement shows little. RPBE has no dispersion, so it binds large fragments too weakly, to the slab and to each other. A star marks what is adsorbed. Energies are electronic, with no zero-point energy unless they say so. PET-MAD ran with D3 dispersion. The slab is Ni42Si48, with its lowest 51 atoms held, in a cell of 1.16 nm² by 27.5 Å, with a dipole correction. Its k-mesh is 2×2 shifted for structures and 3×3 shifted for energies, which are extrapolated from a Gaussian smearing of 0.2 eV. Each energy had a search for lower electronic states. rev-vdW-DF2's also tested for a magnet, and the other methods have spin only where it found one. In a bond or a structure the slab's atoms are marked (s) and the layer's (l), and z is from the slab's highest atom under the layer alone. Atoms count as bonded within 1.22 times the sum of their covalent radii plus 0.1 Å, and hollows of different stacking aren't told apart. Wavenumbers are with the slab held still, so by the reduced mass the stretch of a bond to one of its atoms is too low, by up to about half where that atom is much the lighter. The layer is held still too, so the stretch of a heavy atom's bond to one of its light atoms can be several times too low. The layer serves as the surface. Its atoms stay near their places in the lowest arrangement found in which all touch the slab, and none of the slab's moves by over about 1.8 Å. Each energy is taken against that layer alone. Whatever the equation names is added to the whole layer. Whether such a layer would form, or last at a process's temperature, isn't tested here.", "the_layer_alone_in_rev-vdW-DF2": {"copies_by_their_bonds": {"Si to 2 Si": 6, "Si to 2 Ni and 1 Si": 3, "Si to 1 Ni and 2 Si": 3, "Si to 1 Ni and 1 Si": 3}, "contacts_of_bonding_length_between_copies": {"Si–Si": 21}}, "known_errors": ["Against 9 binding energies of H, O and small molecules on Ru, Rh and Ir, derived from measurements, the mean absolute error was 0.33 eV (29% of the mean size) in rev-vdW-DF2, 0.49 (43%) in r²SCAN+rVV10, 0.33 (29%) in optB88-vdW and 0.29 (25%) in RPBE. In rev-vdW-DF2, all of them were too strong. RPBE's error is mostly that of NH₃ and two alkanes, which it binds too weakly or not at all. In rev-vdW-DF2, 7 differences between them of over 0.2 eV (0.61 on average) were 25% off, and 100% had the right sign. So rev-vdW-DF2 missed our pass mark (0.2 eV and 25%, with differences under 50% off and 85% right in sign). Trends between faces are barely tested. No measured case had a halogen, a precursor or a large ligand, or was on Mo or a compound.", "That check is of clean faces. Among spectators only two values were checked, water's binding among O on Ru and CO's barrier to burning among O on Rh (with 0.44 of a layer, against the measured 0.5), and the mean absolute error was 0.18 eV (20% of the mean size) in rev-vdW-DF2, 0.33 (37%) in r²SCAN+rVV10, 0.18 (21%) in optB88-vdW and 0.27 (30%) in RPBE. These are too few for a pass.", "A lower arrangement may exist. A fragment that is no step's reactant has seldom had such a start.", "Of 161 random states and tops on covered faces, a search twice as long from another seed found one lower by over 0.1 eV for 29 (18%), by 1.12 eV at most, and only a higher one for 25. It found one for 1 of the 2 that had none.", "In 14 random cases with no spin in the narrower cells, VASP's r²SCAN+rVV10 gave the saddles' heights over their two ends within 0.008 eV of this program's on average (1.0% of their mean size), and 0.04 eV at worst."], "search": "The learned potential PET-MAD relaxed 112 starts, and then 96 changes to the lowest. Another learned potential relaxed the lowest again, with more starts. DFT relaxed 4 of the proposed structures.", "reaction": "4 CH4(g) + NH3(g) → CH3C(CH2)NC* + 7 H2(g)", "its_energy_eV": {"covered": {"rev-vdW-DF2": 4.64, "r²SCAN+rVV10": 5.34, "optB88-vdW": 4.52, "RPBE": 6.03, "range": "1.51 eV, 29% of their mean size (0.82 eV without RPBE)", "signs": "agree"}, "clean": {"rev-vdW-DF2": 3.97, "r²SCAN+rVV10": 4.27, "optB88-vdW": 3.99, "RPBE": 5.73}}, "rise_from_the_clean_face_eV": {"rev-vdW-DF2": 0.67, "r²SCAN+rVV10": 1.07, "optB88-vdW": 0.53, "RPBE": 0.3, "range": "0.77 eV, 120% of their mean size (0.54 eV without RPBE)", "signs": "agree"}, "in_rev-vdW-DF2": {"bonded": "C to 3 Si; C to 1 Si", "bonded_on_the_clean_face": "C to 1 Ni and 1 Si; N to 1 Si; C to 1 Si (×2)", "bonds_to_the_slab_Å": {"C1–Si(l)": [1.89, 1.93, 1.98], "C4–Si(l)": [1.91]}, "own_bonds_Å": {"C1–N2": 1.44, "N2–C3": 1.29, "C3–C4": 1.52, "C3–C7": 1.5}, "bader_charge_e": -2.46, "bader_charges_e": {"C1": -1.49, "N2": -1.08, "C3": 0.64, "C4": -0.66, "C7": 0.03}, "work_function_eV": {"the_layer_alone": 4.43, "with_it": 4.17}, "structure_Å": "C1 0.00 0.00 2.62; N2 0.15 -0.03 4.05; C3 -0.18 -1.12 4.64; C4 -0.71 -2.31 3.87; H5 -1.63 -2.71 4.33; H6 0.03 -3.14 3.90; C7 -0.04 -1.23 6.13; H8 0.61 -2.08 6.39; H9 0.38 -0.31 6.55; H10 -1.02 -1.43 6.59; Si(l) 1.69 0.11 1.70; Si(l) -0.98 -1.64 2.10; Si(l) -0.82 1.48 1.76"}, "doubts": ["Some of these results are doubtful; see the notes after them."], "notes_on_the_results": {"doubts": ["CH3C(CH2)NC* moves an atom of the slab or the layer by 1.16 Å, so it doesn't simply lie on the face as that was cut.", "CH3C(CH2)NC* on the clean face moves an atom of the slab by 1.05 Å, so it doesn't simply lie on the face as that was cut."]}, "run_times": ["a search for a fragment's layers with the learned potential PET-MAD (111 atoms): 1,681 s on 16 vCPUs (AMD EPYC).", "anneals by molecular dynamics, and relaxations with a learned potential, and not DFT (105 atoms): 44 s on one shared H100.", "relaxations with a learned potential, and not DFT, 2 runs (105 to 115 atoms): 4 to 31 s each on one shared H100.", "rev-vdW-DF2 relaxation of a slab in our DFT code, 8 runs (105 to 115 atoms): 53 to 254 s each on 16 vCPUs (AMD EPYC, Intel Xeon).", "rev-vdW-DF2 single point on a slab in our DFT code, with a search for lower electronic states, 4 runs (105 to 115 atoms): 46 to 740 s each on 16 vCPUs (AMD EPYC, Intel Xeon).", "a search for a fragment's poses with the learned potential PET-MAD (115 atoms): 1,919 s on 16 vCPUs (Intel Xeon).", "r²SCAN+rVV10 single point on a slab in our DFT code, with a search for lower electronic states, 2 runs (105 to 115 atoms): 262 to 355 s each on 16 vCPUs (AMD EPYC, Intel Xeon).", "optB88-vdW single point on a slab in our DFT code, with a search for lower electronic states, 2 runs (105 to 115 atoms): 111 to 145 s each on 16 vCPUs (Intel Xeon).", "RPBE single point on a slab in our DFT code, with a search for lower electronic states, 2 runs (105 to 115 atoms): 66 to 166 s each on 16 vCPUs (Intel Xeon).", "rev-vdW-DF2 force constants of an adsorbate by finite differences in our DFT code, 2 runs (115 atoms): 940 to 1,979 s each on 16 vCPUs (Intel Xeon)."]}